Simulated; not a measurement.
{"material": "amorphous SiO₂/largely crystalline HfO₂ with an oxide layer of 50% Ca and 50% Nb, at 3.6×10¹⁴ cations/cm²", "family": "thinner and thicker dipole layers between amorphous silica and largely crystalline hafnia", "design": {"dopant": "Ca", "codopant": "Nb", "share": 50, "cations": 4}, "added_cations_1e14_per_cm2": {"Ca": 1.81, "Nb": 1.81}, "method": "Learned potentials made this structure. NEP89 quenched the two films, and PET-MAD relaxed them, and then, with every mass set to 25 u, melted the middle of the stack at 5000 K, held it at 3200 K for 4.5 ps, cooled it to 1400 K in 9 ps and then to 100 K, and relaxed it. r²SCAN at 500 eV (PAW, Γ point, dipole correction) then relaxed it for up to 12 steps, towards 0.12 eV/Å. Atoms tagged 0 stayed where the potentials put them, and those tagged 2 moved as one body. The undoped stacks' and crystalline oxides' values were calculated beforehand in the DFT code, with the same PAW files. A threshold shift is the vacuum step of a blank, which is the same stack with a layer of HfO₂, less this stack's. The blank's layer has as many cations as this one. What HSE06 adds to the blank is taken from a blank with eight. No cell was tested for whether bonds still join the silica to the hafnia.", "check_against_measurements": "At this dose the method failed its check. With La, Al and Y, mean shifts from the blank were 0.165 V off, where predicting no shift gives 0.166, though the three came out in the measured order. From the stack with no layer, which wasn't the check's zero, they were 0.05 V off. The measured values were interpolated or scaled from other doses, and the other elements and quantities are unchecked at this one. No measured shift was compared for Ca. No measured shift was compared for Nb.", "limits": "There is no silicon channel, gate metal or fixed charge, and the layer was put at the interface by hand. The potentials have no explicit long-range electrostatics. PET-MAD's energies favour large dipoles more than r²SCAN's do, so it probably exaggerates differences between layers. The slab's free faces can set its gap. The melt's height is fixed by an assumed volume for each oxide, which the added thickness mostly repeats.", "note": "This is one small glass. Its step scatters from glass to glass by 0.6 to 1.2 V, depending on the layer, so only the mean of many is a prediction. A state's shares are as the DFT code divides it among the atoms, and another division would give other shares.", "zero_of_the_shifts": "The blank only adds HfO₂ to HfO₂, which should shift nothing, yet its vacuum step lies 0.21 ± 0.05 V from that of the stack with no layer, for an unknown cause. So the zero of these shifts is unsure by about that much, and those from the blank were mostly more negative than the measured ones.", "threshold_shift_of_all_cells_V": {"mean": -0.224, "standard_error": 0.067, "cells": 128, "mean_from_the_stack_with_no_layer": -0.011}, "r2SCAN": {"vacuum_step_hafnia_less_silica_eV": -1.805, "slab_gap_eV": 2.76, "highest_filled_state_shares": {"Si": 0.01, "O": 0.93, "Hf": 0.05, "Ca": 0.0, "Nb": 0.0}, "lowest_empty_state_shares": {"Si": 0.0, "O": 0.35, "Hf": 0.05, "Ca": 0.0, "Nb": 0.6}, "threshold_shift_V": -0.153, "largest_force_left_eV_per_angstrom": 0.095, "dopants": {"Ca": {"effective_coordination_number": 5.05, "oxygen_bond_angstrom": 2.339, "share_of_its_oxygens_on_Si": 0.55, "share_of_its_oxygens_on_Hf": 0.91}, "Nb": {"effective_coordination_number": 5.14, "oxygen_bond_angstrom": 1.958, "share_of_its_oxygens_on_Si": 0.09, "share_of_its_oxygens_on_Hf": 1.0}}, "Si_O_Si_bridges": 42, "oxygens_on_one_Si": 12, "O_O_bonds": 0}, "structure_from_the_learned_potentials": {"cell_angstrom": [10.5, 10.5, 28.0], "elements": "Si Si Si O Si O Si O O O O Si Si Si Si O O Si O Si Si O O Si O Si O O Si O O Si O Si O Si Si O Si Si Si O O O O O O O O Si O O O O Si O O O O O O O O O O O O O O O O O O Hf Hf O O O O O O O O O Hf O O O O O O O O Hf O O O Hf O Hf O O Hf O Hf Hf Hf O O O Hf O O Hf Hf O O Hf O O Hf Hf O O O Hf Hf O O Hf Hf O Hf O O O O Hf Hf O O Hf O O Ca O O Ca O O O O O Nb Nb", "tags": "10111100011101110101110110100110100001000111000001010100100100000101011121111211211122212221211122121122112222222211222211212111121121211212122111111111111", "positions_angstrom": [[2.822, 6.597, 11.54], [4.583, 10.281, 6.278], [5.659, 6.058, 11.321], [3.6, 0.241, 12.771], [0.474, 8.563, 12.029], [8.287, 3.851, 10.274], [7.96, 3.932, 8.664], [3.571, 0.845, 5.52], [2.392, 4.998, 7.782], [4.471, 1.716, 18.875], [5.988, 6.819, 9.907], [6.904, 5.1, 13.993], [2.43, 1.911, 6.037], [3.224, 1.35, 11.686], [4.491, 3.35, 10.385], [3.063, 0.82, 10.136], [4.439, 0.126, 7.881], [1.77, 3.854, 11.311], [9.932, 1.533, 7.536], [9.413, 4.774, 11.052], [4.072, 10.404, 14.323], [4.355, 6.697, 12.046], [4.771, 2.489, 9.059], [1.779, 9.34, 16.097], [5.436, 4.536, 10.792], [3.667, 1.329, 8.683], [3.043, 6.533, 9.925], [2.744, 3.464, 5.609], [8.448, 7.494, 6.835], [10.039, 7.8, 13.077], [4.605, 2.287, 11.654], [3.612, 7.319, 6.565], [2.142, 5.218, 12.133], [7.721, 10.218, 6.097], [0.664, 5.128, 5.916], [2.115, 6.365, 8.614], [6.062, 6.389, 8.304], [4.646, 1.313, 14.954], [2.249, 4.91, 6.157], [8.604, 1.15, 8.39], [9.87, 1.815, 5.933], [2.945, 3.77, 10.189], [10.338, 8.506, 10.508], [9.01, 6.231, 10.379], [9.361, 3.34, 5.595], [0.924, 1.578, 5.468], [7.606, 2.42, 8.205], [9.434, 7.773, 8.113], [8.337, 8.736, 5.795], [9.918, 7.271, 9.556], [4.711, 6.505, 7.443], [0.45, 8.704, 15.51], [7.852, 10.403, 7.709], [2.838, 9.551, 14.907], [9.651, 4.77, 6.339], [9.295, 4.494, 7.911], [0.659, 6.336, 9.193], [6.132, 10.405, 5.751], [3.072, 6.178, 5.509], [9.861, 2.554, 12.715], [4.128, 8.732, 5.979], [7.008, 7.414, 7.529], [8.808, 6.131, 6.005], [6.715, 4.896, 8.293], [2.352, 7.602, 7.575], [0.486, 10.14, 12.399], [8.712, 0.802, 5.353], [1.957, 7.879, 11.978], [2.51, 1.845, 7.664], [8.983, 0.88, 9.903], [7.383, 3.522, 13.84], [0.336, 4.036, 10.618], [8.555, 1.725, 22.573], [5.568, 4.994, 16.979], [9.57, 0.922, 11.78], [5.652, 5.252, 15.007], [9.635, 0.198, 17.033], [8.525, 3.476, 20.619], [1.62, 3.626, 17.44], [6.701, 5.882, 12.557], [0.87, 8.711, 22.647], [4.784, 10.284, 17.16], [4.767, 6.96, 17.054], [2.02, 1.67, 18.813], [4.68, 5.213, 21.103], [8.559, 8.717, 22.583], [8.522, 10.464, 20.627], [9.655, 1.841, 18.975], [5.799, 3.467, 20.807], [3.309, 1.718, 22.585], [8.528, 6.975, 20.618], [7.13, 1.554, 18.509], [0.555, 6.97, 20.818], [0.281, 5.232, 17.218], [4.221, 8.702, 19.117], [1.797, 0.33, 16.821], [3.311, 8.708, 22.573], [7.269, 6.966, 22.2], [6.801, 3.377, 16.857], [9.935, 5.221, 21.104], [8.107, 0.402, 12.894], [7.082, 0.427, 16.02], [7.264, 3.471, 22.199], [3.276, 6.947, 20.625], [8.415, 7.109, 18.535], [0.314, 1.819, 17.17], [9.935, 8.716, 21.116], [3.27, 10.47, 20.628], [3.27, 3.458, 20.619], [3.309, 5.204, 22.579], [9.936, 1.719, 21.111], [0.868, 1.719, 22.642], [0.866, 5.219, 22.637], [7.267, 10.468, 22.207], [3.239, 10.422, 18.414], [10.364, 2.093, 15.238], [0.547, 3.469, 20.821], [2.02, 10.465, 22.217], [6.12, 8.714, 22.631], [0.548, 10.466, 20.833], [8.16, 3.445, 18.464], [6.376, 9.091, 16.022], [6.114, 5.218, 22.629], [0.224, 5.296, 15.188], [8.556, 5.225, 22.57], [9.597, 7.139, 14.875], [5.668, 1.636, 16.946], [9.501, 3.597, 17.022], [5.333, 9.389, 14.34], [2.019, 6.961, 22.21], [8.409, 10.418, 18.493], [1.892, 6.191, 18.012], [4.678, 1.718, 21.109], [9.653, 5.236, 19.006], [6.116, 1.724, 22.632], [9.578, 8.74, 19.082], [7.237, 8.724, 17.964], [4.687, 8.712, 21.107], [9.495, 3.753, 14.248], [5.794, 10.468, 20.823], [4.249, 3.349, 17.005], [2.019, 3.465, 22.208], [5.801, 6.963, 20.808], [2.468, 8.624, 17.429], [6.323, 1.613, 13.308], [4.246, 5.141, 18.879], [9.482, 5.008, 12.62], [9.295, 10.429, 14.83], [8.21, 5.634, 14.793], [2.0, 2.384, 12.055], [7.115, 5.454, 18.259], [8.032, 8.41, 15.203], [9.583, 6.86, 16.976], [3.471, 7.051, 18.4], [3.1, 3.223, 18.547]]}, "structure_after_r2SCAN": {"cell_angstrom": [10.5, 10.5, 28.0], "elements": "Si Si Si O Si O Si O O O O Si Si Si Si O O Si O Si Si O O Si O Si O O Si O O Si O Si O Si Si O Si Si Si O O O O O O O O Si O O O O Si O O O O O O O O O O O O O O O O O O Hf Hf O O O O O O O O O Hf O O O O O O O O Hf O O O Hf O Hf O O Hf O Hf Hf Hf O O O Hf O O Hf Hf O O Hf O O Hf Hf O O O Hf Hf O O Hf Hf O Hf O O O O Hf Hf O O Hf O O Ca O O Ca O O O O O Nb Nb", "tags": "10111100011101110101110110100110100001000111000001010100100100000101011121111211211122212221211122121122112222222211222211212111121121211212122111111111111", "positions_angstrom": [[2.747, 6.56, 11.583], [4.583, 10.281, 6.278], [5.538, 6.078, 11.286], [3.416, 0.106, 12.581], [0.316, 8.509, 12.006], [8.213, 3.909, 10.285], [7.96, 3.932, 8.664], [3.571, 0.845, 5.52], [2.392, 4.998, 7.782], [4.02, 1.322, 18.566], [5.949, 6.833, 9.899], [6.592, 4.781, 13.814], [2.43, 1.911, 6.037], [3.054, 1.312, 11.606], [4.345, 3.351, 10.351], [2.981, 0.788, 10.066], [4.439, 0.126, 7.881], [1.674, 3.838, 11.313], [9.932, 1.533, 7.536], [9.279, 4.834, 11.131], [3.817, 10.115, 14.102], [4.282, 6.779, 12.048], [4.771, 2.489, 9.059], [1.453, 8.929, 15.734], [5.222, 4.581, 10.741], [3.667, 1.329, 8.683], [2.98, 6.519, 9.968], [2.744, 3.464, 5.609], [8.448, 7.494, 6.835], [9.653, 7.817, 12.867], [4.411, 2.286, 11.631], [3.612, 7.319, 6.565], [2.207, 5.12, 12.174], [7.721, 10.218, 6.097], [0.664, 5.128, 5.916], [2.115, 6.365, 8.614], [6.062, 6.389, 8.304], [4.441, 0.991, 14.761], [2.249, 4.91, 6.157], [8.604, 1.15, 8.39], [9.87, 1.815, 5.933], [2.783, 3.694, 10.126], [10.378, 8.531, 10.427], [8.99, 6.29, 10.413], [9.361, 3.34, 5.595], [0.924, 1.578, 5.468], [7.606, 2.42, 8.205], [9.434, 7.773, 8.113], [8.337, 8.736, 5.795], [9.924, 7.262, 9.537], [4.711, 6.505, 7.443], [0.16, 8.217, 15.176], [7.852, 10.403, 7.709], [2.549, 9.25, 14.594], [9.651, 4.77, 6.339], [9.295, 4.494, 7.911], [0.64, 6.309, 9.154], [6.132, 10.405, 5.751], [3.072, 6.178, 5.509], [9.677, 2.638, 12.493], [4.128, 8.732, 5.979], [7.008, 7.414, 7.529], [8.808, 6.131, 6.005], [6.715, 4.896, 8.293], [2.352, 7.602, 7.575], [0.376, 10.068, 12.453], [8.712, 0.802, 5.353], [1.75, 7.722, 12.081], [2.51, 1.845, 7.664], [8.99, 0.867, 9.898], [7.088, 3.247, 13.51], [0.242, 4.197, 10.725], [8.072, 1.348, 22.236], [5.188, 4.582, 16.653], [9.513, 0.883, 11.771], [5.231, 4.855, 14.683], [9.295, -0.243, 16.766], [8.041, 3.099, 20.281], [1.224, 3.252, 17.104], [6.568, 5.78, 12.507], [0.387, 8.334, 22.309], [4.328, 9.896, 16.852], [4.443, 6.594, 16.718], [1.592, 1.286, 18.459], [4.196, 4.836, 20.766], [8.075, 8.341, 22.245], [8.039, 10.088, 20.289], [9.24, 1.504, 18.623], [5.316, 3.09, 20.469], [2.826, 1.341, 22.248], [8.044, 6.598, 20.28], [6.717, 1.219, 18.292], [0.071, 6.593, 20.48], [-0.092, 4.894, 16.955], [3.802, 8.321, 18.783], [1.389, -0.099, 16.493], [2.827, 8.332, 22.236], [6.785, 6.59, 21.862], [6.417, 2.951, 16.508], [9.451, 4.845, 20.767], [7.98, 0.321, 12.756], [6.765, -0.15, 16.064], [6.78, 3.094, 21.862], [2.792, 6.57, 20.288], [8.028, 6.707, 18.186], [-0.082, 1.4, 16.876], [9.452, 8.34, 20.778], [2.786, 10.093, 20.291], [2.787, 3.081, 20.282], [2.825, 4.828, 22.242], [9.452, 1.342, 20.774], [0.385, 1.342, 22.304], [0.382, 4.842, 22.3], [6.783, 10.092, 21.87], [2.79, 10.024, 18.083], [9.944, 1.618, 14.933], [0.064, 3.092, 20.483], [1.536, 10.088, 21.879], [5.636, 8.338, 22.293], [0.065, 10.089, 20.496], [7.771, 3.071, 18.114], [5.976, 8.544, 15.771], [5.63, 4.841, 22.291], [-0.067, 4.912, 14.947], [8.072, 4.849, 22.232], [9.242, 6.655, 14.447], [5.293, 1.21, 16.743], [9.122, 3.231, 16.631], [5.068, 9.098, 14.075], [1.535, 6.584, 21.872], [7.918, 10.011, 18.09], [1.504, 5.818, 17.762], [4.195, 1.342, 20.771], [9.226, 4.832, 18.674], [5.633, 1.347, 22.295], [9.117, 8.363, 18.744], [6.77, 8.234, 17.703], [4.203, 8.336, 20.769], [9.142, 3.407, 14.206], [5.311, 10.091, 20.485], [3.867, 2.952, 16.709], [1.536, 3.088, 21.87], [5.317, 6.586, 20.471], [2.13, 8.196, 17.055], [6.063, 1.328, 13.062], [3.842, 4.766, 18.534], [9.2, 5.095, 12.727], [8.959, 9.869, 14.564], [7.8, 5.189, 14.826], [1.817, 2.318, 11.99], [6.717, 5.032, 17.933], [7.626, 7.914, 14.924], [9.233, 6.498, 16.637], [3.107, 6.673, 18.061], [2.684, 2.847, 18.205]]}, "run_times": ["melt and quench of 2 cells with the learned potential PET-MAD, 64 runs (155 atoms): 2,238 to 5,243 s each on 4 vCPUs (AMD EPYC, Intel Xeon).", "r²SCAN relaxation, 128 runs (155 atoms): 98 to 640 s each on 16 vCPUs (AMD EPYC, Intel Xeon).", "HSE06 single point, 4 runs (155 atoms): 400 to 647 s each on 16 vCPUs (AMD EPYC)."]}